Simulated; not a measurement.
{"formula": "AgZnF6", "space_group": "R-3", "property": "refractive index and optical absorption", "method": {"name": "r²SCAN by independent particles, moved to HSE06's gap, without excitons, local fields, phonons or spin–orbit coupling", "program": "dft", "known_error": "We have no test on magnets, and in our tests on 54 other crystals with direct gaps over 1.2 eV, it missed the refractive index measured below the gap by 3% on average."}, "notes": ["The onsets share the error of HSE06's gap. We have no test on such magnets, and in our tests on 44 magnetic insulators of 3d metals HSE06 missed the measured gap by 0.7 eV on average.", "The remaining notes are on the crystal's structure and ground state.", "r²SCAN can choose the wrong magnetic order, or give one to a crystal that really has none."], "caution": "Some of these results are doubtful; see the notes after them.", "structure": {"cell": {"a": 5.055, "c": 13.852}, "sites": [["Ag", "3a", 0, 0, 0], ["Zn", "3b", 0, 0, 0.5], ["F", "18f", 0, 0.3606, 0.2494]], "relaxed_in": "r²SCAN", "starting_structure": "a calculated one from the Alexandria database"}, "values": {"refractive_index_at_long_wavelengths": 2.45, "electronic_permittivity": 5.99, "refractive_index_at_589_nm": 2.48, "refractive_index_at_589_nm_by_polarisation": {"across c": 2.41, "along c": 2.64}, "birefringence_at_long_wavelengths": 0.231, "birefringence_at_589_nm": 1.1, "abbe_number": null, "onset_of_direct_absorption_at_1_per_μm_eV": 1.67, "onset_above_band_gap_eV": 0.13, "onset_of_direct_absorption_at_10_per_μm_eV": 1.73, "direct_absorption_at_589_nm_per_μm": 18, "efficiency_of_an_ideal_solar_cell_0.5_μm_thick_by_direct_absorption_percent": 26.7}, "ground_state": {"method": "r²SCAN", "program": "dft", "energy_above_hull_meV_per_atom": 2, "magnetic_order": "antiferromagnetic"}, "notes_on_the_results": {"notes": ["Every transition is moved up by 1.24 eV, which makes the least direct gap 1.67 eV, as in HSE06. The band gap in HSE06 is 1.54 eV, and without phonons nothing is absorbed between the two.", "The transition across r²SCAN's least direct gap is weak: its Kane energy 2|p|²/m is 0.08 eV, as a mean over polarisations (0.08 across c and 0.09 along c). No transition at that point up to 3.0 eV higher has a mean Kane energy of 1 eV. But absorption is strong just above that gap, so the transition across the least direct gap doesn't describe the edge.", "Some polarisation reaches 1 per μm at 1.67 eV, and at 1.75 eV all of them do, a spread of 0.08 eV.", "Up to 9 eV, the mean ε₂, smoothed, has peaks of 5.5 at 1.9 eV, 7.9 at 3.1 eV, 5.1 at 4.5 eV and 1.4 at 6.3 eV.", "Light of 589 nm lies above the direct gap, so the index there is the real part of a complex one, which we haven't tested and which can change fast with the wavelength. The mean index rises by 0.1503 from 656 to 486 nm, for an Abbe number of 9.8, which doesn't count, since the crystal absorbs at or near those wavelengths.", "Sunlight (AM1.5G) offers 27.5 mA/cm² above the band gap of 1.54 eV, of which a film 500 nm thick on a mirror, with no reflection at its front, absorbs 23.4 by direct transitions. With only the radiative loss of a perfect absorber with that gap, a film's efficiency would be 26.7%. That is as uncertain as the absorption near the edge.", "The shift exceeds the gap that it corrects, so the strength of the absorption near the edge is uncertain. Where that absorption is strong, the index is uncertain too, even at long wavelengths. In a magnet one shift for all transitions is crude, and those within an ion's own shell, which colour many such crystals, are missing. Its magnetic order, with its orbitals, has less symmetry than the given structure, and so adds to any difference between polarisations. Domains, or warmth, would average that part out.", "The order of its spins splits polarisations that the given structure makes alike, so the spread of the onsets is unsure, and the birefringence may owe something to that order.", "The remaining notes are on the crystal's structure and ground state.", "In its magnetic order, a distortion strains the crystal by up to 2.1% and shifts atoms by up to 0.07 Å, which is averaged out in the structure that is given.", "Without a U, the gap in r²SCAN of a compound with moments on an open d shell can be several times too narrow."]}, "run_times": {"this_property": ["HSE06 single point with band energies (16 atoms, 40 k-points, bands at 6 k-points, spin-polarised): 55 s on 16 vCPUs (AMD EPYC).", "r²SCAN single point with independent-particle optics, 2 runs (16 atoms, 512 k-points, spin-polarised): 2.0 min (1 k-point for the optics, 19 empty bands) and 24 min (46 empty bands) on 16 vCPUs (AMD EPYC).", "Together these used 7.2 vCPU-hours."]}}